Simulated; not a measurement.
{"formula": "ZrSn2O6", "space_group": "P-31m", "property": "band gap under pressure", "method": {"name": "r²SCAN, from cells of slightly less and more volume with the shape and atoms relaxed, at 0 K", "program": "dft", "known_error": "In our tests of r²SCAN on nine mostly stiff crystals without moments, the gap's dE/d ln V was on average 1.0 eV from the measured one and its dE/dP 7 meV per GPa, though a soft crystal's error per GPa can be many times that."}, "notes": ["The slopes leave out spin–orbit coupling, which can change them.", "The remaining notes are on the crystal's structure and ground state.", "The gap in r²SCAN is typically 20 to 30% too narrow, by our tests."], "structure": {"cell": {"a": 5.266, "c": 4.579}, "sites": [["Zr", "1a", 0, 0, 0], ["Sn", "2d", "1/3", "2/3", 0.5], ["O", "6k", 0.3358, 0, 0.2594]], "relaxed_in": "r²SCAN", "starting_structure": "a calculated one from the Alexandria database"}, "values": {"gap_slope_with_pressure_meV_per_GPa": 37.4, "gap_slope_with_log_volume_eV": -7.4, "least_direct_gap_slope_with_log_volume_eV": -7.4, "hydrostatic_bulk_modulus_GPa": 198}, "ground_state": {"method": "r²SCAN", "program": "dft", "energy_above_hull_meV_per_atom": 99, "band_gap_eV": 3.95, "band_gap_with_spin_orbit_eV": 3.95, "magnetic_order": "none"}, "notes_on_the_results": {"notes": ["With 2% less and more volume (steps of 0.02 in ln V), and the shape and atoms relaxed, the pressure changes by +4.12 and −3.80 GPa, which is a bulk modulus of 198 GPa. Each 1% of volume changes a by 0.23% and c by 0.54%.", "The r²SCAN gap changes by +148 meV when squeezed and by −147 meV when stretched, so dE/d ln V is −7.40 eV and dE/dP is 37.4 meV per GPa.", "The gap stays direct, so the least direct gap has nearly the same slope."]}, "run_times": {"this_property": ["r²SCAN relaxation in a fixed cell, 2 runs (9 atoms, 392 k-points): 5 s (1 step) and 16 s (4 steps) on 4 vCPUs (Intel Xeon).", "r²SCAN relaxation in a fixed cell, 3 runs (9 atoms, 392 k-points): from 5 s (2 steps) to 11 s (4 steps) on 16 vCPUs, summing to 21 s.", "r²SCAN single point with band energies, 3 runs (9 atoms, 96 k-points): from 6 s (bands at 33 k-points) to 8 s (bands at 48 k-points) on 4 vCPUs (AMD EPYC), summing to 22 s.", "Together these used 8.5 vCPU-minutes."]}}